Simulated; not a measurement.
{"formula": "TaNb2Pd", "space_group": "Cmmm", "property": "electric field gradients and quadrupole couplings", "method": {"name": "r²SCAN", "program": "our DFT code", "known_error": "In our tests on 74 crystals, 83 quadrupole couplings of various elements lay typically 10% from the measured ones, and within 25% four times in five, though small ones can be far off."}, "notes": ["The gradients are for atoms at rest. Vzz is the tensor's principal value of largest size. A coupling is the size of eQVzz/h, for the isotope's tabulated quadrupole moment Q (Stone, IAEA, INDC(NDS)-0833, 2021).", "Spin–orbit coupling is left out, which can move the gradients at and beside Ta. In our tests it moved some heavy elements' by next to nothing, and Bi's in Bi₂Se₃ by over half.", "The gradient at Pd is what is left of large parts that cancel. In our repeats of gradients over 0.3 × 10²¹ V/m² that passed our other checks, our DFT code's and VASP's sizes differed by over a quarter at 3 of 36 sites of Pd and 12 of 55 of Pt."], "caution": "Some of these results are doubtful; see the notes after them.", "structure": {"cell": {"a": 3.428, "b": 4.427, "c": 9.016}, "sites": [["Ta", "2a", 0, 0, 0], ["Nb", "4l", 0, 0.5, 0.2591], ["Pd", "2d", 0, 0, 0.5]], "relaxed_in": "r²SCAN", "starting_structure": "a calculated one, made by putting other elements into a structure from the Materials Project or the Crystallography Open Database and relaxing it with the learned potential PET-OMat"}, "values": {"sites": {"Ta": {"Vzz_1e21_V_per_m2": -5.63, "asymmetry": 0.79, "isotope": "181Ta", "quadrupole_coupling_size_MHz": 431, "highest_NQR_line_MHz": 86.3}, "Nb": {"Vzz_1e21_V_per_m2": 4.29, "asymmetry": 0.09, "Vzz_axis": "along b", "isotope": "93Nb", "quadrupole_coupling_size_MHz": 33.2, "highest_NQR_line_MHz": 5.52}, "Pd": {"Vzz_1e21_V_per_m2": -4.65, "asymmetry": 0.05, "isotope": "105Pd", "quadrupole_coupling_size_MHz": 74.2, "highest_NQR_line_MHz": 22.2}}}, "ground_state": {"method": "r²SCAN", "program": "our DFT code", "energy_above_hull_meV_per_atom": 27, "magnetic_order": "none"}, "notes_on_the_results": {"notes": ["By Löwdin's projections, Nb's d orbitals hold 4.34 electrons, and dxy + dx²−y² − (dxz + dyz)/2 − dz² is −0.14, with z along the axis of Vzz. These counts move charge from anions to cations, so they compare only between sites with like neighbours, and to about 0.03 electron. A positive imbalance makes Vzz more positive, but uneven p orbitals, which aren't counted, often outweigh it.", "At Ta and Pd, a coarser mesh of k-points may change the gradient by up to a quarter, or by 0.04 × 10²¹ V/m² where it is small."]}, "run_times": {"this_property": ["Our DFT code, r²SCAN single point with electric field gradients, 2 runs (4 atoms): 11 s (5,760 k-points) and 23 s (15,246 k-points) on 16 vCPUs (AMD EPYC).", "Our DFT code, r²SCAN single point (4 atoms, 3,200 k-points): 35 s on 4 vCPUs (AMD EPYC).", "Together these used 11 vCPU-minutes."]}}